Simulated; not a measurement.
{"formula": "KZn2(BO3)Cl2", "space_group": "R32", "property": "spin–orbit splittings at the band edges", "method": {"name": "r²SCAN with spin–orbit coupling", "program": "dft", "known_error": "In our tests on 11 semiconductors with no atom heavier than tellurium, r²SCAN's split-off energies were typically 5% under the measured ones (in Carrier and Wei, arXiv:cond-mat/0403409), while its gaps are usually too narrow, and its spin splittings have had only one test against measurement (Sakano et al., arXiv:1205.3005)."}, "notes": ["The bands, and so the gap, were made self-consistent with spin–orbit coupling, with no atom moved.", "Coordinates of k are in the reciprocal axes of the conventional cell.", "The remaining notes are on the crystal's structure and ground state.", "The gap in r²SCAN is typically 20 to 30% too narrow, by our tests."], "values": {"r²SCAN_gap_without_the_coupling_eV": 4.35, "r²SCAN_gap_with_the_coupling_eV": 4.35, "valence_top_at": "near k = (0.33, 0.33, 0)", "conduction_bottom_at": "Γ", "valence_spin_splitting_meV": 0, "conduction_spin_splitting_meV": 0, "conduction_spin_splitting_coefficient_α_eV_Å": "under 0.05"}, "measured": ["Measured: optical gap 6.42 eV (UV absorption edge).", "Measured: optical gap 6.39 eV (UV absorption)."], "structure": {"cell": {"a": 4.948, "c": 26.383}, "sites": [["K", "3a", 0, 0, 0], ["Zn", "6c", 0, 0, 0.1944], ["B", "3b", 0, 0, 0.5], ["O", "9e", 0.2774, 0, 0.5], ["Cl", "6c", 0, 0, 0.2798]], "relaxed_in": "r²SCAN", "starting_structure": "a calculated one from the Materials Project"}, "ground_state": {"method": "r²SCAN", "program": "dft", "energy_above_hull_meV_per_atom": 0, "magnetic_order": "none"}, "notes_on_the_results": {"notes": ["Without the coupling, neither edge is a threefold level that lies clear of the other bands, so no split-off energy is given.", "Spins at the valence edge: the band's two branches lie within 1 meV of each other. The edge is a valley away from the k-points at which time reversal makes them meet, so it has no linear coefficient.", "Spins at the conduction edge: the band's two branches lie within 1 meV of each other. Near Γ they have no splitting that is linear in k, or one with a coefficient under 0.05 eV Å."]}, "run_times": {"this_property": ["r²SCAN+SOC single point with band energies (9 atoms, 50 k-points, with a search for the band edges over many further k-points): 21 s on 16 vCPUs (AMD EPYC)."]}}